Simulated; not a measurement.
{"formula": "Re", "space_group": "P6_3/mmc", "property": "the elastic constants, and the bulk, shear and Young's moduli", "method": {"name": "small strains, starting from the crystal as relaxed in r²SCAN+rVV10", "program": "our DFT code", "run_in": "r²SCAN+rVV10", "as_run": ["Our DFT code strained the relaxed crystal, in r²SCAN+rVV10."], "in_general": "The cell is strained slightly along each independent direction, its atoms are relaxed, and the elastic constants are read from the stresses, in the ground state's own method and magnetic order. The moduli are Hill's means for a dense polycrystal at 0 K. They say how a perfect crystal gives at first, and nothing of when it yields or breaks. Our DFT code, VASP or ABINIT gives the forces and stresses, and our own scripts fit the constants to them. Outside our DFT code they also relax the atoms, and they correct VASP's stress for its cutoff."}, "notes": ["Our DFT code strained the relaxed crystal, in r²SCAN+rVV10."], "structure": {"cell": {"a": 2.752, "c": 4.452}, "sites": [["Re", "2c", "1/3", "2/3", 0.25]], "relaxed_in": "r²SCAN+rVV10", "starting_structure": "a measured one from the Crystallography Open Database"}, "values": {"bulk_modulus_in_GPa": 401, "shear_modulus_in_GPa": 185, "Young's_modulus_in_GPa": 481}, "notes_on_the_results": {"notes": ["Elastic constants in GPa (atoms relaxed under strains of about 2%, x along a and y in the plane of a and b): C₁₁ = 669, C₁₂ = 305, C₁₃ = 233, C₃₃ = 728, C₄₄ = 161.", "A polycrystal, by Hill's mean: bulk modulus 401 GPa, shear modulus 185 GPa, Young's modulus 481 GPa, Poisson's ratio 0.30."]}, "run_times": {"this_calculation": ["Our DFT code, r²SCAN+rVV10 relaxation in a fixed cell for the elastic constants, 4 runs (2 atoms, 16,200 k-points): from 3 s (1 step) to 79 s (8 steps) on 16 vCPUs (AMD EPYC), summing to 2.0 min."]}}